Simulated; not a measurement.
{"formula": "BeP2", "space_group": "C2/c", "property": "elastic stiffness", "method": {"name": "r²SCAN, from the stresses under strains of about 1% with the atoms relaxed, at 0 K", "program": "dft", "known_error": "In our tests of r²SCAN on semiconductors and insulators without moments, the bulk modulus was typically 6% from the measured one (167 crystals), and the shear modulus 4%, mostly too high (57)."}, "notes": ["The constants are the independent ones, in Voigt's notation, with x along a and y in the plane of a and b.", "The first three moduli are a polycrystal's, as Hill's means of Reuss's and Voigt's bounds, and they give the sound speeds and the Debye temperature. The hydrostatic bulk modulus is a single crystal's, in the limit of zero pressure. The minimum conductivity is Cahill's estimate of what vibrations alone would carry in the same solid fully disordered, at high temperature, and isn't the crystal's.", "An elastically stable crystal can still have unstable vibrations."], "values": {"bulk_modulus_GPa": 94.7, "shear_modulus_GPa": 77.6, "young_modulus_GPa": 183, "poisson_ratio": 0.18, "elastically_stable": true, "elastic_constants_GPa": {"C11": 176, "C12": 52.4, "C13": 55.3, "C22": 176, "C23": 55.2, "C33": 174, "C44": 91.0, "C55": 91.0, "C66": 92.4, "C15": 0.2, "C25": -0.4, "C35": -0.2, "C46": -0.5}, "density_g_per_cm3": 2.49, "hydrostatic_bulk_modulus_GPa": 94.7, "bulk_modulus_bounds_GPa": [94.7, 94.7], "shear_modulus_bounds_GPa": [76.0, 79.1], "universal_anisotropy_index": 0.21, "bulk_over_shear_modulus": 1.22, "young_moduli_along_x_y_z_GPa": [151, 151, 148], "linear_compressibilities_along_x_y_z_per_TPa": [3.53, 3.53, 3.5], "longitudinal_sound_speed_km_per_s": 8.92, "transverse_sound_speed_km_per_s": 5.58, "mean_sound_speed_km_per_s": 6.15, "debye_temperature_K": 730, "minimum_lattice_thermal_conductivity_W_per_m_K": 1.8}, "measured": ["Measured on BeP2 (phase not stated): density 2.49 g/cm³."], "structure": {"cell": {"a": 10.04, "b": 10.04, "c": 7.923, "beta": 108.42}, "sites": [["Be", "8f", 0.0835, 0.1865, 0.0766], ["Be", "8f", 0.1703, 0.4394, 0.4268], ["P", "4e", 0, 0.0669, 0.25], ["P", "4e", 0, 0.5578, 0.25], ["P", "8f", 0.0807, 0.312, 0.5796], ["P", "8f", 0.166, 0.064, 0.9159], ["P", "8f", 0.2463, 0.3122, 0.2531]], "relaxed_in": "r²SCAN", "starting_structure": "a calculated one from the Materials Project"}, "ground_state": {"method": "r²SCAN", "program": "dft", "energy_above_hull_meV_per_atom": 0, "magnetic_order": "none"}, "notes_on_the_results": {"notes": ["The remaining notes are on the crystal's structure and ground state.", "At its size, the gap in r²SCAN is typically 20 to 40% too narrow, by our tests, and can be under half the real one."]}, "run_times": {"this_property": ["r²SCAN relaxation in a fixed cell for the elastic constants, 8 runs (24 atoms, 48 k-points): from 11 s to 30 s (both of those: 4 steps) on 16 vCPUs, summing to 2.9 min."]}}